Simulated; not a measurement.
{"series": "Core levels after adsorption of AlMe3 on NHx-ended silicon nitride", "what_changes": "its form and face", "about": "These values are gathered from the members' own records, and the series may have further members that aren't given here. A pair of members is compared in the methods that have both. The methods disagree on it if two put it in opposite orders, each by more than any stated margin, and it's otherwise too close to tell if one is within that margin. Signs are counted likewise. A percentage is null where the mean size is within the margin. Agreement between methods doesn't show that they're right.", "quantities": [{"quantity": "Al 2p3/2 binding energy from the clean face's vacuum level, in eV", "methods_and_checks": ["Plane-wave PAW DFT in VASP 6.6.1, as the difference of total energies with and without a core hole, corrected on a surface for the hole's periodic images. Each functional takes the same structure, which r²SCAN+rVV10 in our DFT code relaxed, mostly from a learned potential's proposal. Each element's binding energies are tied to one measured line, so the functionals' agreement on their size shows little, and it's their changes between members that test them. The runs have a frozen core, and on our test molecules r²SCAN's 2p shifts of Al, Si, P and S were on average 6 to 7% larger than all-electron PySCF's, by up to 0.6 eV, and some metals' were off by as large a share or more. A small shift whose initial- and final-state parts nearly cancel can be off by a larger one. A member with unlike atoms of an element gives the sort that its note names. Unless the quantity names an element, that atom can be of another element from one member to the next, as the one that binds comes first. Outside metals each face has its own zero, its vacuum level, so a change of binding energy between faces includes that of their potentials, and spectra wouldn't show it as it stands. Members can differ in their site and coverage, and their own records have the known errors."], "members": [{"member": "β-Si₃N₄(0001) with 6.0 NH₂ and 6.0 NH per nm²", "note": "2p3/2 of Al in AlMe3, bonded to 3 C, and to N of the surface; its sort is unchecked against measurements", "r²SCAN": 76.01, "HSE06": 75.93, "PBEsol": 75.93}, {"member": "β-Si₃N₄(10-10) with 4.5 NH₂ and 4.5 NH per nm²", "note": "2p3/2 of Al in AlMe3, bonded to 3 C, and to N of the surface; its sort is unchecked against measurements", "r²SCAN": 76.53, "HSE06": 76.45, "PBEsol": 76.44}, {"member": "amorphous Si₃N₄ with 4.3 NH₂ and 4.3 NH per nm²", "note": "2p3/2 of Al in AlMe3, bonded to 3 C, and to N of the surface; its sort is unchecked against measurements", "r²SCAN": 76.28, "HSE06": 76.2, "PBEsol": 76.2}], "agreement": {"margin": 0.1, "all methods": {"on_each_member's_sign": {"agree": 3, "disagree": 0}, "on_each_pair's_order": {"agree": 3, "disagree": 0}}, "HSE06 against r²SCAN": {"on_each_member's_sign": {"agree": 3, "disagree": 0}, "on_each_pair's_order": {"agree": 3, "disagree": 0}, "mean_difference": -0.08, "mean_absolute_difference_as_percent_of_the_mean_size": 0.1, "mean_absolute_difference_in_changes_between_members_as_percent_of_their_mean_size": 0.0}, "PBEsol against r²SCAN": {"on_each_member's_sign": {"agree": 3, "disagree": 0}, "on_each_pair's_order": {"agree": 3, "disagree": 0}, "mean_difference": -0.0833, "mean_absolute_difference_as_percent_of_the_mean_size": 0.1, "mean_absolute_difference_in_changes_between_members_as_percent_of_their_mean_size": 1.9}}}, {"quantity": "shift from free AlMe3's Al bonded to 3 C, in eV", "methods_and_checks": ["Plane-wave PAW DFT in VASP 6.6.1, as the difference of total energies with and without a core hole, corrected on a surface for the hole's periodic images. Each functional takes the same structure, which r²SCAN+rVV10 in our DFT code relaxed, mostly from a learned potential's proposal. Each element's binding energies are tied to one measured line, so the functionals' agreement on their size shows little, and it's their changes between members that test them. The runs have a frozen core, and on our test molecules r²SCAN's 2p shifts of Al, Si, P and S were on average 6 to 7% larger than all-electron PySCF's, by up to 0.6 eV, and some metals' were off by as large a share or more. A small shift whose initial- and final-state parts nearly cancel can be off by a larger one. A member with unlike atoms of an element gives the sort that its note names. Unless the quantity names an element, that atom can be of another element from one member to the next, as the one that binds comes first. Outside metals each face has its own zero, its vacuum level, so a change of binding energy between faces includes that of their potentials, and spectra wouldn't show it as it stands. Members can differ in their site and coverage, and their own records have the known errors."], "members": [{"member": "β-Si₃N₄(0001) with 6.0 NH₂ and 6.0 NH per nm²", "note": "2p3/2 of Al in AlMe3, bonded to 3 C, and to N of the surface; counted from free AlMe3's Al bonded to 3 C; its sort is unchecked against measurements", "r²SCAN": -3.33, "HSE06": -3.37, "PBEsol": -3.39}, {"member": "β-Si₃N₄(10-10) with 4.5 NH₂ and 4.5 NH per nm²", "note": "2p3/2 of Al in AlMe3, bonded to 3 C, and to N of the surface; counted from free AlMe3's Al bonded to 3 C; its sort is unchecked against measurements", "r²SCAN": -2.81, "HSE06": -2.85, "PBEsol": -2.87}, {"member": "amorphous Si₃N₄ with 4.3 NH₂ and 4.3 NH per nm²", "note": "2p3/2 of Al in AlMe3, bonded to 3 C, and to N of the surface; counted from free AlMe3's Al bonded to 3 C; its sort is unchecked against measurements", "r²SCAN": -3.06, "HSE06": -3.11, "PBEsol": -3.12}], "agreement": {"margin": 0.1, "all methods": {"on_each_member's_sign": {"agree": 3, "disagree": 0}, "on_each_pair's_order": {"agree": 3, "disagree": 0}}, "HSE06 against r²SCAN": {"on_each_member's_sign": {"agree": 3, "disagree": 0}, "on_each_pair's_order": {"agree": 3, "disagree": 0}, "mean_difference": -0.0433, "mean_absolute_difference_as_percent_of_the_mean_size": 1.4, "mean_absolute_difference_in_changes_between_members_as_percent_of_their_mean_size": 1.9}, "PBEsol against r²SCAN": {"on_each_member's_sign": {"agree": 3, "disagree": 0}, "on_each_pair's_order": {"agree": 3, "disagree": 0}, "mean_difference": -0.06, "mean_absolute_difference_as_percent_of_the_mean_size": 2.0, "mean_absolute_difference_in_changes_between_members_as_percent_of_their_mean_size": 0.0}}}, {"quantity": "C 1s binding energy from the clean face's vacuum level, in eV", "methods_and_checks": ["Plane-wave PAW DFT in VASP 6.6.1, as the difference of total energies with and without a core hole, corrected on a surface for the hole's periodic images. Each functional takes the same structure, which r²SCAN+rVV10 in our DFT code relaxed, mostly from a learned potential's proposal. Each element's binding energies are tied to one measured line, so the functionals' agreement on their size shows little, and it's their changes between members that test them. The runs have a frozen core, and on our test molecules r²SCAN's 2p shifts of Al, Si, P and S were on average 6 to 7% larger than all-electron PySCF's, by up to 0.6 eV, and some metals' were off by as large a share or more. A small shift whose initial- and final-state parts nearly cancel can be off by a larger one. A member with unlike atoms of an element gives the sort that its note names. Unless the quantity names an element, that atom can be of another element from one member to the next, as the one that binds comes first. Outside metals each face has its own zero, its vacuum level, so a change of binding energy between faces includes that of their potentials, and spectra wouldn't show it as it stands. Members can differ in their site and coverage, and their own records have the known errors."], "members": [{"member": "β-Si₃N₄(0001) with 6.0 NH₂ and 6.0 NH per nm²", "note": "1s of C in AlMe3, bonded to 3 H and Al; its sort is unchecked against measurements", "r²SCAN": 286.92, "HSE06": 286.93, "PBEsol": 287.0}, {"member": "β-Si₃N₄(10-10) with 4.5 NH₂ and 4.5 NH per nm²", "note": "1s of C in AlMe3, bonded to 3 H and Al; the mean of 1 at 287.30 and 2 at 287.43 in r²SCAN; its sort is unchecked against measurements", "r²SCAN": 287.39, "HSE06": 287.41, "PBEsol": 287.47}, {"member": "amorphous Si₃N₄ with 4.3 NH₂ and 4.3 NH per nm²", "note": "1s of C in AlMe3, bonded to 3 H and Al; its sort is unchecked against measurements", "r²SCAN": 287.02, "HSE06": 287.02, "PBEsol": 287.07}], "agreement": {"margin": 0.1, "all methods": {"on_each_member's_sign": {"agree": 3, "disagree": 0}, "on_each_pair's_order": {"agree": 2, "disagree": 0, "too_close_to_tell": 1}}, "HSE06 against r²SCAN": {"on_each_member's_sign": {"agree": 3, "disagree": 0}, "on_each_pair's_order": {"agree": 2, "disagree": 0, "too_close_to_tell": 1}, "mean_difference": 0.01, "mean_absolute_difference_as_percent_of_the_mean_size": 0.0, "mean_absolute_difference_in_changes_between_members_as_percent_of_their_mean_size": 4.3}, "PBEsol against r²SCAN": {"on_each_member's_sign": {"agree": 3, "disagree": 0}, "on_each_pair's_order": {"agree": 2, "disagree": 0, "too_close_to_tell": 1}, "mean_difference": 0.07, "mean_absolute_difference_as_percent_of_the_mean_size": 0.0, "mean_absolute_difference_in_changes_between_members_as_percent_of_their_mean_size": 6.4}}}, {"quantity": "shift from free AlMe3's C bonded to 3 H and Al, in eV", "methods_and_checks": ["Plane-wave PAW DFT in VASP 6.6.1, as the difference of total energies with and without a core hole, corrected on a surface for the hole's periodic images. Each functional takes the same structure, which r²SCAN+rVV10 in our DFT code relaxed, mostly from a learned potential's proposal. Each element's binding energies are tied to one measured line, so the functionals' agreement on their size shows little, and it's their changes between members that test them. The runs have a frozen core, and on our test molecules r²SCAN's 2p shifts of Al, Si, P and S were on average 6 to 7% larger than all-electron PySCF's, by up to 0.6 eV, and some metals' were off by as large a share or more. A small shift whose initial- and final-state parts nearly cancel can be off by a larger one. A member with unlike atoms of an element gives the sort that its note names. Unless the quantity names an element, that atom can be of another element from one member to the next, as the one that binds comes first. Outside metals each face has its own zero, its vacuum level, so a change of binding energy between faces includes that of their potentials, and spectra wouldn't show it as it stands. Members can differ in their site and coverage, and their own records have the known errors."], "members": [{"member": "β-Si₃N₄(0001) with 6.0 NH₂ and 6.0 NH per nm²", "note": "1s of C in AlMe3, bonded to 3 H and Al; counted from free AlMe3's C bonded to 3 H and Al; its sort is unchecked against measurements", "r²SCAN": -2.54, "HSE06": -2.55, "PBEsol": -2.55}, {"member": "β-Si₃N₄(10-10) with 4.5 NH₂ and 4.5 NH per nm²", "note": "1s of C in AlMe3, bonded to 3 H and Al; the mean of 1 at -2.15 and 2 at -2.02 in r²SCAN; counted from free AlMe3's C bonded to 3 H and Al; its sort is unchecked against measurements", "r²SCAN": -2.06, "HSE06": -2.07, "PBEsol": -2.08}, {"member": "amorphous Si₃N₄ with 4.3 NH₂ and 4.3 NH per nm²", "note": "1s of C in AlMe3, bonded to 3 H and Al; counted from free AlMe3's C bonded to 3 H and Al; its sort is unchecked against measurements", "r²SCAN": -2.44, "HSE06": -2.46, "PBEsol": -2.47}], "agreement": {"margin": 0.1, "all methods": {"on_each_member's_sign": {"agree": 3, "disagree": 0}, "on_each_pair's_order": {"agree": 2, "disagree": 0, "too_close_to_tell": 1}}, "HSE06 against r²SCAN": {"on_each_member's_sign": {"agree": 3, "disagree": 0}, "on_each_pair's_order": {"agree": 2, "disagree": 0, "too_close_to_tell": 1}, "mean_difference": -0.0133, "mean_absolute_difference_as_percent_of_the_mean_size": 0.6, "mean_absolute_difference_in_changes_between_members_as_percent_of_their_mean_size": 2.1}, "PBEsol against r²SCAN": {"on_each_member's_sign": {"agree": 3, "disagree": 0}, "on_each_pair's_order": {"agree": 2, "disagree": 0, "too_close_to_tell": 1}, "mean_difference": -0.02, "mean_absolute_difference_as_percent_of_the_mean_size": 0.9, "mean_absolute_difference_in_changes_between_members_as_percent_of_their_mean_size": 4.2}}}, {"quantity": "shift from the substrate's own line, of a surface atom that the species has changed, in eV", "methods_and_checks": ["Plane-wave PAW DFT in VASP 6.6.1, as the difference of total energies with and without a core hole, corrected on a surface for the hole's periodic images. Each functional takes the same structure, which r²SCAN+rVV10 in our DFT code relaxed, mostly from a learned potential's proposal. Each element's binding energies are tied to one measured line, so the functionals' agreement on their size shows little, and it's their changes between members that test them. The runs have a frozen core, and on our test molecules r²SCAN's 2p shifts of Al, Si, P and S were on average 6 to 7% larger than all-electron PySCF's, by up to 0.6 eV, and some metals' were off by as large a share or more. A small shift whose initial- and final-state parts nearly cancel can be off by a larger one. A member with unlike atoms of an element gives the sort that its note names. Unless the quantity names an element, that atom can be of another element from one member to the next, as the one that binds comes first. Outside metals each face has its own zero, its vacuum level, so a change of binding energy between faces includes that of their potentials, and spectra wouldn't show it as it stands. Members can differ in their site and coverage, and their own records have the known errors."], "members": [{"member": "β-Si₃N₄(0001) with 6.0 NH₂ and 6.0 NH per nm²", "note": "1s of surface N bonded to 2 H and Si, and to Al of the species; its sort is unchecked against measurements", "r²SCAN": 2.28, "HSE06": 2.29, "PBEsol": 2.09}, {"member": "β-Si₃N₄(10-10) with 4.5 NH₂ and 4.5 NH per nm²", "note": "1s of surface N bonded to 2 H and Si, and to Al of the species; its sort is unchecked against measurements", "r²SCAN": 1.44, "HSE06": 1.43, "PBEsol": 1.3}, {"member": "amorphous Si₃N₄ with 4.3 NH₂ and 4.3 NH per nm²", "note": "1s of surface N bonded to 2 H and Si, and to Al of the species; its sort is unchecked against measurements", "r²SCAN": 2.28, "HSE06": 2.26, "PBEsol": 2.06}], "agreement": {"margin": 0.1, "all methods": {"on_each_member's_sign": {"agree": 3, "disagree": 0}, "on_each_pair's_order": {"agree": 2, "disagree": 0, "too_close_to_tell": 1}}, "HSE06 against r²SCAN": {"on_each_member's_sign": {"agree": 3, "disagree": 0}, "on_each_pair's_order": {"agree": 2, "disagree": 0, "too_close_to_tell": 1}, "mean_difference": -0.00667, "mean_absolute_difference_as_percent_of_the_mean_size": 0.7, "mean_absolute_difference_in_changes_between_members_as_percent_of_their_mean_size": 3.6}, "PBEsol against r²SCAN": {"on_each_member's_sign": {"agree": 3, "disagree": 0}, "on_each_pair's_order": {"agree": 2, "disagree": 0, "too_close_to_tell": 1}, "mean_difference": -0.183, "mean_absolute_difference_as_percent_of_the_mean_size": 9.2, "mean_absolute_difference_in_changes_between_members_as_percent_of_their_mean_size": 9.5}}}]}